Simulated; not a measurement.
{"formula": "BaMoO4", "space_group": "I4_1/a", "property": "an insulator's quasiparticle gap, as photoemission measures it", "method": {"name": "G₀W₀, starting from the crystal as relaxed in r²SCAN", "program": "dft", "settings": {"start": "r²SCAN"}, "as_run": ["G₀W₀ from r²SCAN, by the DFT code, on the structure that r²SCAN relaxed in the DFT code, with the screening's full dependence on frequency and without spin–orbit coupling or phonons."], "by_quantity": ["band gap, least direct gap: G₀W₀ from r²SCAN"], "in_general": "One step of many-body perturbation theory corrects a starting functional's band edges for screened exchange and correlation. Excitons, phonons and spin–orbit coupling, which usually lower absorption edges, are left out. Started from r²SCAN it averaged 0.1 eV above 24 simple solids' measured gaps, and started from HSE06 0.3, scattering by 0.2. From r²SCAN, shallow filled d levels left gaps too narrow, by 1.4 eV in CuCl and 0.5 in ZnO, probably partly because our basis is incomplete. The DFT code calculates the quasiparticle levels. Our own scripts extrapolate them in plane waves and k-points, interpolate the corrections onto the crystal's denser bands, and for heavy atoms may estimate spin–orbit coupling from its effect in r²SCAN."}, "notes": ["G₀W₀ from r²SCAN, by the DFT code, on the structure that r²SCAN relaxed in the DFT code, with the screening's full dependence on frequency and without spin–orbit coupling or phonons."], "values": {"band_gap_by_G₀W₀_from_r²SCAN_in_eV": 6.61, "least_direct_gap_by_G₀W₀_from_r²SCAN_in_eV": 6.61, "excess_of_the_least_direct_gap_over_the_band_gap_by_G₀W₀_from_r²SCAN_in_eV": 0}, "structure": {"origin_choice": 2, "cell": {"a": 5.615, "c": 12.761}, "sites": [["Ba", "4a", 0, 0.25, 0.125], ["Mo", "4b", 0, 0.25, 0.625], ["O", "16f", 0.1209, 0.0177, 0.7025]], "relaxed_in": "r²SCAN", "starting_structure": "a measured one from the Crystallography Open Database"}, "notes_on_the_results": {"notes": ["Band gap by G₀W₀: 6.61 eV, direct, at Γ. Other k-points, in another valley or along a flat band, lie so near an edge in energy that whether the gap is direct is too close to tell. Taken at face value, the valence band is 0.04 eV lower at a point near k = (0.25, 0, 0.5) than at Γ, and the conduction band is 0.02 eV higher at the zone-boundary point k = (0, 0, 1) than at Γ. Here k is in the reciprocal axes of the conventional cell.", "In r²SCAN, G₀W₀'s two edge states lie 4.51 eV apart. With bare exact exchange in place of r²SCAN's exchange and correlation they would lie 14.8 eV apart, so screening takes back 8.2 eV. The quasiparticles' weights Z are 0.76 at the top and 0.80 at the bottom.", "Convergence: 32 k-points, with the screening and the empty bands cut off at 100 eV, give an unconverged 6.51 eV. Extrapolating the mesh, from 16 and 32 points, changes that by 0.00 eV. Extrapolating the basis, by runs with harder PAW files and cutoffs of up to 260 eV on a coarser mesh, and by a remainder that is fitted to higher cutoffs in small cells, changes it by +0.10 eV. The numerical error is about ±0.06 eV, mostly from the basis.", "Spin–orbit coupling changes r²SCAN's gap by under 0.02 eV."], "on_the_method": {"caveats": ["The numerical error is about ±0.06 eV, mostly from the basis."], "uncertainty_of_the_calculation": {"band gap": "0.06 eV"}}}, "run_times": {"this_calculation": ["G₀W₀@r²SCAN quasiparticle energies with their ground state, 5 runs (12 atoms): from 55 s (4 k-points, 505 bands, 100 eV screening cutoff) to 10 min (32 k-points, 505 bands, 100 eV screening cutoff) on 4 vCPUs (Intel Xeon), summing to 25 min.", "G₀W₀@r²SCAN quasiparticle energies with their ground state (12 atoms, 4 k-points, 1,963 bands, 260 eV screening cutoff): 4.9 min on 16 vCPUs (Intel Xeon).", "r²SCAN+SOC single point with band energies (12 atoms, 4×4×4 k-mesh, with a search for the band edges over many further k-points): 49 s on 16 vCPUs (Intel Xeon).", "Together these used 3.2 vCPU-hours."]}}